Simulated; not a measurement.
{"formula": "Ca3FeN3", "space_group": "Cmcm", "property": "relaxed structure and formation energy", "method": {"name": "r²SCAN", "program": "dft", "known_error": "On compounds other than oxides and halides in our tests, it missed measured formation enthalpies by 0.06 eV per atom and volumes by 1.6% on average. Its competing phases and elements may have used any of our builds. Put on one zero, their energies agreed within 0.13 meV per atom in nine of ten, but about one magnetic run in fifty ended in another state."}, "notes": ["A learned potential took the relaxation's first steps, and DFT finished it. No distortion of lower symmetry was looked for, except any that an order of spins or orbitals brings, so the crystal may be unstable against one.", "The hull is built from a list of measured and predicted phases of these elements, in the same method. Most of those were relaxed by a learned potential and then loosely by DFT, which in a few left the potential's cell as it was.", "In our tests the cohesive energies of 22 transition metals missed by 0.4 eV per atom on average, and a compound carries its elements' errors in proportion.", "A label such as Ca1 counts that element's sites, in the structure's order.", "The formation energy is relative to fcc Ca, ferromagnetic bcc Fe and N₂ molecules.", "Its gap is called direct or indirect in the zone of the magnetic cell, which is twice as large as the crystal's primitive cell and folds its bands.", "r²SCAN can choose the wrong magnetic order, or give one to a crystal that really has none."], "caution": "Some of these results are doubtful; see the notes after them.", "structure": {"cell": {"a": 8.561, "b": 9.966, "c": 4.991}, "sites": [["Ca", "4c", 0, 0.1079, 0.25], ["Ca", "8g", 0.2206, 0.3795, 0.25], ["Fe", "4c", 0, 0.6938, 0.25], ["N", "4c", 0, 0.8744, 0.25], ["N", "8g", 0.1984, 0.6317, 0.25]], "relaxed_in": "r²SCAN", "before_relaxation": {"source": "a calculated one from the Open Quantum Materials Database", "space_group": "Cmcm", "cell": {"a": 8.481, "b": 10.006, "c": 4.981}, "sites": [["Ca", "4c", 0, 0.1085, 0.25], ["Ca", "8g", 0.218, 0.3796, 0.25], ["Fe", "4c", 0, 0.6958, 0.25], ["N", "4c", 0, 0.8756, 0.25], ["N", "8g", 0.1986, 0.6311, 0.25]]}}, "values": {"formation_energy_eV_per_atom": -0.931, "energy_above_hull_meV_per_atom": 0, "cohesive_energy_eV_per_atom": 4.54, "band_gap_eV": 0.6, "gap_is_direct": false, "least_direct_gap_eV": 0.68, "density_g_per_cm3": 3.4, "volume_Å3_per_atom": 15.21, "magnetic_order": "antiferromagnetic", "kind_of_order_is_decided_in_this_method": true, "net_moment_μB_per_formula_unit": 0.0, "dimensions_of_bonding": 3, "is_polar": false, "nearest_neighbours_Å": {"Fe–N": 1.8, "Ca–N": 2.33}, "neighbours": {"Ca1": "5 N (1 at 2.33, 2 at 2.50 and 2 at 2.59 Å) [CaN₅ square pyramid]", "Ca2": "5 N at 2.39 to 2.56 Å [distorted CaN₅ square pyramid]", "Fe": "3 N (1 at 1.80 and 2 at 1.81 Å) [distorted FeN₃ trigonal plane]", "N1": "1 Fe at 1.80 Å and 5 Ca (1 at 2.33, 2 at 2.39 and 2 at 2.50 Å)", "N2": "1 Fe at 1.81 Å and 5 Ca at 2.51 to 2.59 Å"}, "shortest_distances_of_other_pairs_Å": {"Ca–Fe": 3.02, "Ca–Ca": 3.29}, "lowest_mixture_of_other_formulas": [{"formula": "Ca8Fe3N8", "space_group": "C2/m", "share_of_atoms": 0.835, "formation_energy_eV_per_atom": -0.916, "structure_is_from": "the Materials Project"}, {"formula": "Ca6FeN5", "space_group": "P6_3/mcm", "share_of_atoms": 0.132, "formation_energy_eV_per_atom": -0.953, "structure_is_from": "the Materials Project"}, {"formula": "CaN2", "space_group": "I4/mmm", "share_of_atoms": 0.033, "formation_energy_eV_per_atom": -0.648, "structure_is_from": "the Materials Project"}], "energy_above_that_mixture_meV_per_atom": -20}, "notes_on_the_results": {"notes": ["Through its 5 N, Ca1 shares edges with 8 Ca, and corners with 4 Ca (Ca–N–Ca 80 to 172°) and 5 Fe. Through its 5 N, Ca2 shares edges with 7 Ca and 1 Fe, and corners with 6 Ca (Ca–N–Ca 80 to 178°) and 3 Fe. Through its 3 N, Fe shares edges with 2 Ca, and corners with 11 Ca.", "Another structure of this formula, one from the Materials Project in space group P6_3/m, lies 3 meV per atom above the crystal, which counts as a tie, and its volume is about 4% larger.", "The relaxed crystal is itself among the listed phases, one built by analogy with a form of Ca₃MnN₃.", "Without a U, the gap in r²SCAN of a compound with moments on an open d shell can be several times too narrow."]}, "run_times": {"relaxation_and_ground_state": ["The learned potential PET-OMat, first guess at the structure, which DFT may not use (14 atoms): 8 s on 4 vCPUs (Intel Xeon).", "r²SCAN single point, 7 runs (14 atoms): from 6 s (90 k-points, light settings) to 24 s (90 k-points, spin-polarised, light settings) on 4 vCPUs (AMD EPYC), summing to 1.7 min.", "r²SCAN single point, 17 runs (spin-polarised): from 10 s (28 atoms, 48 k-points, light settings) to 25 s (28 atoms, 96 k-points) on 16 vCPUs (AMD EPYC), summing to 4.2 min.", "r²SCAN relaxation (14 atoms, 192 k-points, spin-polarised, 5 steps): 16 s on 16 vCPUs (AMD EPYC).", "r²SCAN single point with band energies, 2 runs (28 atoms, 96 k-points, spin-polarised): 29 s (bands at 31 k-points) and 52 s (bands at 91 k-points) on 16 vCPUs (AMD EPYC).", "Together these used 1.7 vCPU-hours."]}}